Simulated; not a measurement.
{"property": "binding of a point defect to a dislocation", "host": "Si", "host_structure": "diamond-cubic", "dislocation": "perfect screw dislocation", "burgers_vector": "1/2⟨110⟩, 3.85 Å long", "line": "⟨110⟩", "form": "glide set, reconstructed with a double period, which in r²SCAN lies 0.08 eV/Å above the lowest form found", "defect": "interstitial Hf", "series": ["Interstitials at the perfect screw dislocation (glide set) in Si, by defect", "Interstitial Hf at the dislocations of Si, by dislocation", "Interstitial Hf at the perfect screw dislocation (glide set) in diamond-cubic elements, by host"], "definition": "The defect's energy in the perfect crystal less that at its best place found at the core, each over the same cell without it, so that a positive value means attraction. The defect is defined by the atoms added and removed, and may take any shape. The main value has the Fermi level at the middle of each method's own gap, and on each side the charge that HSE06 makes stable there, among those found. The cores' own bands keep their filling.", "cell": "A periodic cell of 576 atoms, 15.4 Å long along the line, has two straight dislocations of opposite sign. Each lies 19 Å from the nearest other, and the cell was strained to cancel its mean stress, except along the line. They were begun undissociated, and the cell is too small for widely split partials. One dislocation takes the defect.", "method": "Plane-wave PAW DFT in our DFT code, at 0 K, with no vibrations or spin–orbit coupling. Every run has a cutoff of 330 eV (the middle of its fade, and below the program's default for many elements) and Gaussian smearing of 0.01 eV. r²SCAN relaxed the structures, at its own lattice. The values in HSE06 and a dielectric-dependent r²SCAN hybrid (8.5% exact exchange, which is 1/ε∞ in r²SCAN) are single points on those. Each supercell's energy follows our DFT code's search for lower electronic states, magnetic ones included. The reference is a perfect supercell of 576 atoms with the same length along the line. Forces are under 0.02 eV/Å, at the k-point (¼, ¼, ¼). Charged cells have Kumagai and Oba's correction, with r²SCAN's static permittivity (a mean of 11.7), and the two cells are aligned by the potential at the atoms farthest from the cores. A charge counts only where our own test finds its carriers bound to the defect, and not spread through the cell or along a core. A carrier that only a hybrid's own relaxation would trap is missed.", "search": "At the core the learned potential PET-MAD made 96 relaxations, from unlike hollows and other places and from random leaps. At each charge of the main search another learned potential relaxed 76 starts. In 112 more in all, the interstitial had changed places with a near atom. DFT relaxed 14 structures: the lowest of those, and at other charges its own lowest. The perfect crystal was searched likewise, with 6 in DFT.", "known_errors": "This kind of calculation missed its small check against measurements. In Si, r²SCAN binds neutral O 44% and neutral B 90% more strongly than measured, and neutral Au 53% more weakly, though measurements average over sites. A weaker check of sites, mostly against images of nitride alloys, passed with 9 of 10: in eight cases in GaN, AlN and diamond (four from one experiment) r²SCAN puts the solute on the observed side of the core, as its size alone would, and in GaN it picks the dislocation that gathers more Al, but not the one that gathers more Mg. Binding energies in other hosts, and the charge levels, are unchecked. In 15 repeats, a cell with 1.8 times the atoms changed r²SCAN's binding by 0.025 eV (3%) on average, and by up to 0.08 eV (20%) for a charged dopant in GaAs. In 5, a longer line changed it by 0.016 eV (1%) on average. In 29 random cases, two searches from different seeds, one twice as wide and neither with exchanges of atoms, gave main values within 0.05 eV in 25. For a vacancy and an interstitial in SiC they differed by 0.6 and 0.7 eV (19 and 66%). In 6 cases the energy at some charge differed by over 0.1 eV, so the other charges and the levels are less sure. On 67 bindings in 14 semiconductors, r²SCAN in VASP differed by 0.024 eV (2%) on average, and at most by 0.18 eV (43%), for Cu in InP. That leaves out five in which VASP ended in another spin state, and those in which it gave no value. In 58 tests of r²SCAN, PBEsol and RPBE on small cells, these settings gave forces within 0.5% of those at 600 eV with the default cores.", "charge": {"at_the_core": 0, "in_the_perfect_crystal": 1}, "binding_energy_eV": {"r²SCAN": 1.72, "HSE06": 1.7, "dielectric-dependent r²SCAN hybrid": 1.71}, "agreement": "All find attraction. They span 0.02 eV, or 1% of their mean size.", "by_charge": {"+3": {"r²SCAN at the core": "not calculated", "r²SCAN in the perfect crystal": "10 Si at 2.51–2.85 Å, 1.0 μB, and metastable, as freeing carriers to a band gains 0.13 eV"}, "+2": {"r²SCAN at the core": "9 Si at 2.54–2.98 Å, 0.0 μB, but not stable while the clean core is neutral, so the core itself may hold these carriers", "r²SCAN in the perfect crystal": "10 Si at 2.47–2.87 Å, 0.0 μB"}, "+1": {"r²SCAN at the core": "10 Si at 2.58–3.22 Å, 1.0 μB", "r²SCAN in the perfect crystal": "10 Si at 2.51–2.80 Å, 3.0 μB", "binding_eV": {"r²SCAN": 1.5, "HSE06": 1.55}}, "0": {"r²SCAN at the core": "10 Si at 2.60–3.20 Å, 0.0 μB", "r²SCAN in the perfect crystal": "10 Si at 2.48–2.87 Å, 0.0 μB", "binding_eV": {"r²SCAN": 1.96, "HSE06": 2.07}}, "−1": {"r²SCAN at the core": "not calculated", "r²SCAN in the perfect crystal": "10 Si at 2.48–2.82 Å, 1.0 μB"}, "−2": {"r²SCAN at the core": "leaves electrons in a band", "r²SCAN in the perfect crystal": "10 Si at 2.49–2.80 Å, 0.0 μB, and metastable, as freeing carriers to a band gains 0.16 eV"}}, "charge_levels": {"about": "Transitions between the charges that count, in eV above the perfect crystal's valence edge, so with no shallow, hydrogen-like ones. HSE06 has only the charges that r²SCAN makes stable, or nearly so, in or near its gap, at the core or in the crystal. The core's are given only within the window in which the clean core stays neutral, as judged by the clean array's bands and by opening a bond to trap two carriers.", "r²SCAN": {"crystal's_gap": 0.77, "in_the_perfect_crystal": {"+1/0": 0.63, "0/−1": 0.72}, "window": [0.21, 0.57], "at_the_core": "none found", "binding_eV_with_the_Fermi_level_at_the_window's_ends": [1.54, 1.9]}, "HSE06": {"crystal's_gap": 1.15, "in_the_perfect_crystal": {"+3/+2": 0.07, "+2/+1": 0.25, "+1/0": 0.95, "0/−1": 1.1}, "window": [0.22, 0.95], "at_the_core": {"+1/0": 0.43}, "binding_eV_with_the_Fermi_level_at_the_window's_ends": [1.52, 2.07]}}, "by_place": {"about": "r²SCAN's binding at each unlike place that it relaxed, with the charge +1 there and in the perfect crystal. ", "columns": ["x from the core's middle (Å)", "y", "the clean site's volume (% over the crystal's)", "nearest atoms", "binding (eV)"], "rows": [[0.5, 1.6, 2.9, "10 Si at 2.58–3.22 Å, with 1 μB, for 3 in the crystal", 1.5], [1.0, -0.7, 4.7, "10 Si at 2.68–3.20 Å, with 1 μB, for 3 in the crystal", 1.24], [1.2, -0.7, 4.1, "10 Si at 2.72–3.32 Å, with 1 μB, for 3 in the crystal", 1.21], [3.6, 4.1, 1.3, "10 Si at 2.51–3.07 Å, with 1 μB, for 3 in the crystal", 0.8], [-3.9, -1.9, 1.0, "10 Si at 2.51–3.11 Å, with 1 μB, for 3 in the crystal", 0.57]]}, "structures_in_r²SCAN": {"about": "Of the main states. Atoms are given in Å from the guest, with z along the line, and at the core y normal to {111}. The crystal's nearest neighbours are 2.36 Å apart. An interstitial's clean site is the six nearest atoms of the clean cell. A Löwdin charge depends on its basis, and suits only a comparison of the two places.", "clean_core": {"period_ang": 7.7, "in_7.70_ang_of_line": {"rings_of_3_4_5_or_7_atoms": {"5": 4, "7": 8}, "atoms_without_their_four_usual_neighbours": {}}, "shortest_and_longest_bonds_ang": {"Si–Si": [2.29, 2.52]}, "least_and_greatest_bond_angle_deg": [92, 126]}, "at_the_core": {"ang_from_the_core's_middle": 1.8, "clean_site's_Voronoi_volume_percent_over_the_crystal's": 2.9, "electron's_potential_energy_at_the_clean_site_over_the_far_atoms'_eV": -0.11, "nearest_atoms": "10 Si at 2.60–3.20 Å", "host_atoms_that_moved_over_0.3_bonds": 0, "Lowdin_charge_e": 0.42, "moment_added_to_the_cell_muB": 0.0, "atoms": ["Hf 0.00 0.00 0.00", "Si -1.22 1.20 -1.96", "Si 2.35 0.83 -0.74", "Si 0.23 -2.36 -1.11", "Si 0.81 1.94 1.70", "Si 0.25 -2.04 1.91", "Si -1.28 1.10 2.37", "Si -1.36 -1.17 -2.31", "Si -2.32 1.77 0.27", "Si 2.44 -1.45 -1.21", "Si 1.06 1.77 -2.44", "Si -1.34 -1.14 3.31", "Si 2.31 -1.30 2.70", "Si 2.16 1.02 3.31", "Si -3.34 -2.01 -1.23", "Si 3.49 -2.14 0.77"]}, "in_the_perfect_crystal": {"nearest_atoms": "10 Si at 2.51–2.80 Å", "host_atoms_that_moved_over_0.3_bonds": 0, "Lowdin_charge_e": 0.06, "moment_added_to_the_cell_muB": 3.0, "guest's_Hirshfeld_moment_muB": 0.8, "charge_correction_eV": 0.07, "atoms": ["Hf 0.00 0.00 0.00", "Si 1.19 -0.84 -2.05", "Si 1.19 -0.84 2.05", "Si -2.37 -0.84 0.00", "Si 0.00 2.51 0.00", "Si -2.29 1.62 0.00", "Si 1.15 1.62 -1.98", "Si 1.15 1.62 1.98", "Si -1.14 -1.62 -1.98", "Si -1.14 -1.62 1.98", "Si 2.29 -1.62 0.00"]}}, "run_times": ["r²SCAN relaxation of the host alone in the dipole's cell, with a search for lower electronic states, in our DFT code (576 atoms): 301 s on 32 vCPUs (AMD EPYC).", "a search of a defect's sites and shapes, with the learned potential PET-MAD, 2 runs (576 atoms): 298 to 498 s each on 16 vCPUs (AMD EPYC).", "r²SCAN relaxation of the defect in the dipole's cell, with a search for lower electronic states, in our DFT code, 14 runs (577 atoms): 44 to 69 s each on one H100.", "relaxations with a learned potential, and not DFT, 19 runs (577 atoms): 5 to 18 s each on one shared H100.", "HSE06 single point of the defect in the dipole's cell, with a search for lower electronic states, in our DFT code, 3 runs (577 atoms): 58 to 75 s each on one H100.", "HSE06 single point of the host alone in the dipole's cell, with a search for lower electronic states, in our DFT code (576 atoms): 44 s on one H200.", "r²SCAN relaxation of carriers that the clean core traps, in the dipole's cell, with a search for lower electronic states, in our DFT code, 2 runs (576 atoms): 362 to 719 s each on 32 vCPUs (AMD EPYC).", "dielectric-dependent r²SCAN hybrid single point of the defect in the dipole's cell, with a search for lower electronic states, in our DFT code (577 atoms): 77 s on one H100.", "dielectric-dependent r²SCAN hybrid single point of the host alone in the dipole's cell, with a search for lower electronic states, in our DFT code (576 atoms): 59 s on one H200.", "r²SCAN relaxation of the host alone in the perfect supercell, with a search for lower electronic states, in our DFT code (576 atoms): 321 s on 32 vCPUs (AMD EPYC).", "r²SCAN relaxation of the defect in the perfect supercell, with a search for lower electronic states, in our DFT code, 6 runs (577 atoms): 48 to 166 s each on one H100.", "HSE06 single point of the defect in the perfect supercell, with a search for lower electronic states, in our DFT code, 6 runs (577 atoms): 71 to 604 s each on one H100.", "HSE06 single point of the host alone in the perfect supercell, with a search for lower electronic states, in our DFT code (576 atoms): 47 s on one H100.", "dielectric-dependent r²SCAN hybrid single point of the defect in the perfect supercell, with a search for lower electronic states, in our DFT code (577 atoms): 70 s on one H100.", "dielectric-dependent r²SCAN hybrid single point of the host alone in the perfect supercell, with a search for lower electronic states, in our DFT code (576 atoms): 56 s on one H200."]}